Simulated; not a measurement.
{"formula": "TbRuB2", "space_group": "Pnma", "property": "surface energy and work function", "of": {"face": "(1 0 0)", "termination": "Tb, with 2 B at 0.71 Å beneath it as cut"}, "method": {"name": "r²SCAN on a slab", "program": "our DFT code", "known_error": "In our r²SCAN tests, work functions were 0.2 eV too low on average and up to 0.7 (37 faces of 16 crystals), and five elements' mean surface energies within 21% of measurement; compounds' are untested."}, "notes": ["The surface stress is rough: in our test on one face of a metal, it went from 0.8 to 1.9 N/m with the mesh and the thickness.", "The cut parts a slightly buckled plane of atoms, and a face that ends in the whole plane can have very different values.", "The slab is bare and stoichiometric. A learned potential (PET-OMat) chose its cut and starting positions, from which r²SCAN relaxed it. A reconstruction may have been missed, and no other thickness was tried.", "The remaining notes are on the crystal's structure and ground state.", "Tb is calculated as trivalent, with its 4f electrons held in the core, so their moment and levels are left out. Its PAW file is pslibrary's, regenerated with an added f projector that was set by agreement with VASP."], "values": {"surface_energy_J_per_m2": 2.34, "work_function_eV": 2.72, "tensile_surface_stress_averaged_over_directions_N_per_m": 1.7, "outer_atoms_move_out_from_slab_middle_A": {"Tb": -0.05}}, "structure": {"cell": {"a": 5.899, "b": 5.318, "c": 6.364}, "sites": [["Tb", "4c", 0.0092, 0.25, 0.1624], ["Ru", "4c", 0.1827, 0.25, 0.6822], ["B", "8d", 0.1295, 0.5847, 0.4598]], "relaxed_in": "r²SCAN", "starting_structure": "a calculated one from the Materials Project", "slab": {"atoms": 32, "thickness_A": 11.8, "surface_cell": {"a": 5.32, "b": 6.36, "gamma": 90.0}}}, "ground_state": {"method": "r²SCAN", "program": "our DFT code", "energy_above_hull_meV_per_atom": 3, "magnetic_order_without_4f_moments": "none"}, "notes_on_the_results": {"notes": ["The cut breaks 23.6 Tb–B (2.69 to 2.96 Å), 17.7 Tb–Ru (2.92 to 3.05 Å), 11.8 Ru–B (2.23 Å), 11.8 Tb–Tb (3.15 to 3.37 Å), 5.9 B–B (1.85 Å) and 5.9 Ru–Ru (3.07 Å) bonds per nm², for the two new faces together.", "Another cut of this face gives 2.23 J/m²."]}, "run_times": {"this_property": ["The learned potential PET-OMat, first guess at the structure, which DFT may not use (16 atoms): 14 s on 4 vCPUs (AMD EPYC).", "The learned potential PET-OMat, screening and relaxations of candidate slabs, 3 runs (at most 112 atoms): from 63 s (1 face) to 2.4 min (14 faces) on 16 vCPUs, summing to 4.5 min.", "Our DFT code, r²SCAN relaxation in a fixed cell, 4 runs (cell with vacuum): from 44 s (32 atoms, 42 k-points, 6 steps) to 66 s (32 atoms, 42 k-points, 7 steps) on 16 vCPUs (Intel Xeon), summing to 3.6 min.", "Our DFT code, r²SCAN single point, 7 runs: from 23 s (16 atoms, 1,089 k-points) to 87 s (48 atoms, 77 k-points, cell with vacuum) on 16 vCPUs, summing to 5.5 min.", "Together these used 3.7 vCPU-hours.", "These runs were for 4 cuts of its faces together."]}}